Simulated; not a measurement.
{"formula": "HfIn2", "space_group": "Cmmm", "property": "Bader charges", "method": {"name": "r²SCAN, with Bader's analysis of the density", "program": "our DFT code", "known_error": "In our tests on over 100 crystals, our DFT code's and VASP's mean charges of an element differed by 0.01 e in the median, and by about 0.3 e at most, in perchlorates, where our DFT code's match a calculation with all the electrons."}, "notes": ["Sites are numbered by element in the order of the structure's list, and are given only where an element's atoms differ by 0.05 e or more.", "A Bader charge is not an oxidation state: in a salt it's usually smaller, and in an alloy it also counts how the atoms share the space.", "Our own script averages the atoms' charges, and gives any maximum of the density on a bond between two like atoms of a non-metal or metalloid to those atoms.", "Electrons between the atoms, as in an electride, count as an atom's unless the density has a maximum there.", "The values leave out spin–orbit coupling."], "structure": {"cell": {"a": 4.314, "b": 13.551, "c": 4.465}, "sites": [["Hf", "4i", 0, 0.3433, 0], ["In", "2a", 0, 0, 0], ["In", "2c", 0.5, 0, 0.5], ["In", "4j", 0, 0.1756, 0.5]], "relaxed_in": "r²SCAN", "starting_structure": "a calculated one from the Open Quantum Materials Database"}, "values": {"mean_charges_e": {"Hf": 1.04, "In": -0.52}, "charges_of_unlike_sites_e": {"In1": -0.45, "In2": -0.46, "In3": -0.58}, "mean_basin_volumes_Å3": {"Hf": 18.1, "In": 23.6}}, "ground_state": {"method": "r²SCAN", "program": "our DFT code", "energy_above_hull_meV_per_atom": 28, "magnetic_order": "none"}, "run_times": {"this_property": ["Our DFT code, r²SCAN single point with Bader charges (6 atoms, 672 k-points): 37 s on 4 vCPUs (Intel Xeon)."]}}